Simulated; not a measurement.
{"formula": "CaHF", "space_group": "F-43m", "property": "spin–orbit splittings at the band edges", "method": {"name": "r²SCAN with spin–orbit coupling", "program": "dft", "known_error": "In our tests on 11 semiconductors with no atom heavier than tellurium, r²SCAN's split-off energies were typically 5% under the measured ones (in Carrier and Wei, arXiv:cond-mat/0403409), while its gaps are usually too narrow, and its spin splittings have had only one test against measurement (Sakano et al., arXiv:1205.3005)."}, "notes": ["The bands, and so the gap, were made self-consistent with spin–orbit coupling, with no atom moved.", "Coordinates of k are in the reciprocal axes of the conventional cell.", "The remaining notes are on the crystal's structure and ground state.", "The gap in r²SCAN is typically 20 to 30% too narrow, by our tests."], "structure": {"cell": {"a": 5.424}, "sites": [["Ca", "4a", 0, 0, 0], ["H", "4c", 0.25, 0.25, 0.25], ["F", "4d", 0.75, 0.75, 0.75]], "relaxed_in": "r²SCAN", "starting_structure": "a calculated one from the Materials Project"}, "values": {"r²SCAN_gap_without_the_coupling_eV": 5.15, "r²SCAN_gap_with_the_coupling_eV": 5.15, "valence_top_at": "L", "conduction_bottom_at": "near k = (0.8, 0, 0)", "valence_spin_splitting_meV": 0, "valence_spin_splitting_coefficient_α_eV_Å": "under 0.05", "conduction_spin_splitting_meV": 0}, "ground_state": {"method": "r²SCAN", "program": "dft", "energy_above_hull_meV_per_atom": 24, "magnetic_order": "none"}, "notes_on_the_results": {"notes": ["Without the coupling, neither edge is a threefold level that lies clear of the other bands, so no split-off energy is given.", "Spins at the valence edge: the band's two branches lie within 1 meV of each other. Near L they have no splitting that is linear in k, or one with a coefficient under 0.05 eV Å. The fit gives about 0.014, which is too small to be resolved here.", "Spins at the conduction edge: the band's two branches lie within 1 meV of each other. The edge is a valley away from the k-points at which time reversal makes them meet, so it has no linear coefficient."]}, "run_times": {"this_property": ["r²SCAN+SOC single point with band energies (3 atoms, 6×6×6 k-mesh, with a search for the band edges over many further k-points): 7 s on 4 vCPUs (Intel Xeon)."]}}